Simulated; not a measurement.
{"material": "amorphous Ge₂₃Sb₂₂Se₅₅", "family": "infrared chalcogenide glasses", "design": {"base": "Se", "second": "Sb", "second_percent": 22, "third": "Ge", "third_percent": 23, "fourth": null, "fourth_percent": 0}, "nominal_atomic_percent": {"Ge": 23.0, "Sb": 22.0, "Se": 55.0}, "method": "One cell of this glass, which learned potentials quenched from the melt and DFT then relaxed. One cell's values scatter about the glass's. The melts were cooled under a load, which was chosen to bring six trial glasses near their measured densities. So fast a quench leaves more disorder than a real glass has, and the composition may really crystallise or unmix. VASP then calculated the cells in r²SCAN+rVV10 at one k-point, without spin. A cell counts as relaxed if no force is over 0.15 eV/Å. A learned potential proposes how the ions follow a strain or a field, and directions in which it slides are pinned. That can leave one cell's modulus a fifth too high. The moduli are Voigt's averages, an upper bound. Neighbours are counted within 0.4 Å of the sum of their covalent radii but not across four-membered rings, and their means are over the atoms. The mean bond length averages each kind of bond's median. The formation energy is from the elements' crystals and molecules, whose runs had their own cutoff and k-meshes, with no correction. The electrons' responses are plain r²SCAN's. The spectrum is of independent electrons on a finer mesh, with the empty bands raised by HSE06's shift. Tauc's line is fitted where α is 100,000 to 400,000 per cm. The index is at 1550 nm, from that spectrum alone. The index leaves out the defects' absorption, below the Tauc gap or under 0.25 eV in r²SCAN. A nearly gapless cell's index can be a fifth from the others'.", "check_against_measurements": {"summary": "Against measurements on chalcogenide films and glasses, this method's mean error, and its root-mean-square error in a change, were: density 3% low and 4% (32 cases, and 1 with no value); Young's modulus 14% low and 20% (32 cases); index 7% high and 11% (18 cases); dielectric constant κ 4% high and 24% (8 cases, and 2 with no value); Tauc gap 22% low and 29% (27 cases). Over amorphous materials of all sorts, they were 1% high and 2% for 50 bond lengths, and 1% high and 13% for 53 coordination numbers. Between like materials the Tauc gap did no better than predicting no change. There were too few cases to judge dielectric constant κ. No formation energy or thermal conductivity was compared.", "properties": {"density": {"bar": "met", "least_change_taken_as_resolved": "10%"}, "Young's modulus": {"bar": "missed, with an error in a change of 20%, against a bar of 13% and 44% for predicting no change", "least_change_taken_as_resolved": "22%"}, "refractive index": {"bar": "missed, with an error in a change of 11%, against a bar of 3.5% and 22% for predicting no change", "least_change_taken_as_resolved": "13%"}, "mean bond length": {"bar": "missed, with an error in a change of 2.7% among films, against a bar of 2% and 22% for predicting no change", "least_change_taken_as_resolved": "4%"}, "mean coordination number": {"bar": "missed, with an error in a change of 13% (15% among films), against a bar of 10% and 69% for predicting no change", "least_change_taken_as_resolved": "17%"}}, "failed": {"Tauc gap, between like materials": "an error in a change of 29%, against a bar of 9% and 24% for predicting no change"}}, "atoms_in_the_cell": {"Ge": 23, "Sb": 22, "Se": 55}, "density_g_per_cm3": 4.98, "youngs_modulus_gpa": 21.575, "mean_coordination": 2.72, "mean_bond_length_angstrom": 2.544, "formation_energy_ev_per_atom": -0.159, "refractive_index": 3.255, "tauc_gap_ev": 1.207, "bulk_modulus_gpa": 19.128, "shear_modulus_gpa": 8.222, "hse06_gap_between_levels_at_gamma_ev": 1.507, "failures": ["It gave no response to a field. Its Born charges missed their sum rule by over 0.1 e an atom, as a stalled run's can, and it is left out."], "structure_from_the_learned_potential": {"cubic_cell_side_angstrom": 14.231, "positions_angstrom": {"Ge": [[13.064, 8.178, 13.49], [10.466, 7.06, 10.759], [11.302, 1.461, 9.207], [5.543, 3.31, 7.438], [11.325, 0.363, 2.755], [12.725, 8.495, 3.651], [4.199, 10.482, 4.372], [7.384, 13.498, 9.518], [2.685, 3.319, 2.411], [7.733, 0.683, 5.914], [7.366, 8.039, 9.751], [14.0, 4.737, 0.235], [12.863, 6.986, 6.507], [0.947, 10.126, 6.556], [5.234, 2.045, 1.528], [10.655, 6.123, 0.93], [5.939, 10.066, 1.169], [13.022, 13.734, 13.843], [4.699, 6.793, 3.393], [1.09, 10.301, 13.242], [6.044, 7.829, 6.303], [1.765, 11.193, 9.99], [9.899, 13.986, 11.881]], "Sb": [[3.726, 7.605, 13.703], [7.788, 4.303, 1.164], [0.511, 4.001, 6.201], [3.016, 13.518, 2.03], [6.697, 11.433, 4.657], [1.298, 0.476, 4.169], [8.259, 4.128, 10.625], [2.344, 1.041, 8.201], [7.75, 4.73, 7.813], [1.138, 3.344, 11.507], [7.841, 10.26, 12.453], [5.021, 3.271, 4.814], [3.649, 14.016, 11.743], [11.546, 11.286, 2.017], [1.273, 7.325, 9.592], [11.18, 13.6, 7.248], [11.012, 10.613, 6.157], [10.026, 3.669, 4.547], [8.834, 0.016, 0.149], [3.514, 3.535, 9.174], [12.074, 11.333, 8.788], [3.668, 3.742, 12.949]], "Se": [[7.262, 9.826, 6.626], [9.782, 4.487, 13.696], [9.155, 11.961, 10.803], [3.107, 1.291, 0.316], [6.323, 11.876, 13.861], [0.455, 2.666, 3.05], [7.577, 9.805, 2.85], [4.961, 2.034, 11.018], [5.422, 14.167, 2.814], [2.723, 9.277, 8.65], [2.042, 5.164, 0.87], [9.034, 6.361, 2.566], [6.724, 6.15, 4.788], [12.142, 14.209, 11.155], [2.087, 5.695, 7.679], [6.298, 8.083, 14.143], [10.686, 4.674, 10.002], [3.812, 12.56, 9.568], [10.929, 7.87, 5.461], [4.002, 6.075, 11.622], [10.84, 8.334, 0.039], [2.567, 11.795, 5.386], [3.297, 1.38, 5.553], [3.181, 5.054, 4.417], [3.256, 9.8, 12.397], [0.395, 8.938, 0.895], [13.853, 2.598, 13.53], [12.353, 4.722, 6.894], [0.244, 12.141, 7.998], [13.157, 8.068, 8.595], [11.308, 11.858, 13.732], [13.607, 9.63, 11.7], [9.447, 8.244, 8.733], [13.46, 6.047, 12.558], [1.147, 12.588, 13.543], [13.304, 13.281, 2.301], [7.975, 6.692, 11.612], [13.175, 10.776, 4.789], [12.602, 5.331, 2.064], [7.125, 1.903, 13.816], [0.317, 7.267, 4.898], [9.768, 12.872, 3.199], [8.271, 2.505, 3.042], [11.813, 1.745, 4.58], [3.851, 8.266, 5.359], [9.209, 2.577, 6.863], [5.976, 0.963, 7.626], [8.89, 1.205, 10.134], [6.168, 9.929, 10.507], [10.935, 1.487, 0.723], [1.331, 0.797, 10.909], [14.212, 2.037, 7.781], [3.722, 10.09, 2.035], [8.617, 12.986, 7.368], [5.667, 6.862, 8.473]]}}, "structure_relaxed_by_dft": {"cubic_cell_side_angstrom": 14.258, "positions_angstrom": {"Ge": [[13.186, 8.162, 13.407], [10.424, 6.974, 10.809], [11.37, 1.479, 9.3], [5.59, 3.38, 7.251], [11.297, 0.389, 2.817], [12.596, 8.416, 3.71], [4.171, 10.465, 4.41], [7.329, 13.677, 9.399], [2.627, 3.189, 2.323], [8.011, 0.777, 5.848], [7.322, 8.051, 9.787], [14.009, 4.68, 0.014], [12.838, 6.932, 6.59], [0.97, 9.991, 6.533], [5.235, 2.068, 1.335], [10.732, 6.154, 0.839], [6.113, 10.059, 1.388], [13.048, 13.729, 13.985], [4.579, 6.843, 3.226], [1.218, 10.276, 13.374], [6.553, 8.228, 6.215], [1.848, 11.092, 9.993], [9.854, 14.049, 11.944]], "Sb": [[3.912, 7.632, 13.868], [7.768, 4.663, 1.597], [0.454, 3.894, 6.186], [3.092, 13.558, 2.067], [6.482, 11.699, 4.876], [1.243, 0.463, 4.15], [8.036, 4.169, 10.541], [2.378, 1.004, 8.061], [7.709, 4.965, 7.736], [1.14, 3.231, 11.322], [7.952, 10.278, 12.522], [5.171, 3.495, 4.566], [3.744, 13.976, 11.662], [11.401, 11.294, 2.1], [1.378, 7.195, 9.521], [11.33, 13.605, 7.356], [10.967, 10.651, 6.21], [10.169, 3.712, 4.744], [8.793, 0.114, 0.208], [3.623, 3.448, 9.116], [12.079, 11.239, 8.842], [3.594, 3.753, 12.953]], "Se": [[6.373, 10.535, 7.16], [9.599, 4.533, 13.858], [9.039, 12.053, 10.831], [3.076, 1.155, 0.208], [6.538, 11.851, 14.078], [0.335, 2.533, 2.841], [7.579, 9.874, 3.256], [5.053, 1.877, 10.868], [5.485, 0.037, 2.782], [2.821, 9.208, 8.661], [2.058, 5.051, 0.645], [9.286, 6.53, 2.651], [6.568, 5.743, 4.283], [12.12, 14.243, 11.27], [2.135, 5.592, 7.532], [6.51, 8.087, 0.096], [10.563, 4.519, 10.234], [3.847, 12.518, 9.481], [10.873, 7.869, 5.613], [4.155, 6.068, 11.753], [10.936, 8.339, 14.133], [2.413, 11.724, 5.311], [2.922, 1.862, 5.548], [3.07, 5.053, 4.219], [3.398, 9.816, 12.52], [0.462, 8.782, 0.871], [13.811, 2.564, 13.319], [12.352, 4.695, 7.114], [0.227, 11.976, 8.01], [13.268, 8.043, 8.65], [11.322, 11.866, 13.82], [13.844, 9.675, 11.7], [9.424, 8.37, 8.836], [13.493, 6.028, 12.4], [1.157, 12.561, 13.71], [13.217, 13.222, 2.392], [7.936, 6.666, 11.635], [13.159, 10.702, 4.833], [12.735, 5.345, 1.887], [7.119, 1.927, 13.795], [0.161, 7.114, 4.863], [9.691, 12.947, 3.264], [8.321, 2.623, 3.211], [11.826, 1.669, 4.719], [4.099, 8.232, 5.316], [9.285, 2.665, 7.005], [6.057, 1.005, 7.381], [8.912, 1.265, 10.156], [6.148, 9.894, 10.687], [10.944, 1.558, 0.802], [1.387, 0.674, 10.884], [14.241, 2.053, 7.956], [3.827, 10.203, 2.018], [8.774, 13.074, 7.379], [5.741, 6.975, 8.353]]}}, "run_times": ["melt and quench on a learned NEP in LAMMPS, and an anneal on PET-MAD-S 1.6, 6 runs (100 atoms): 1,056 to 1,681 s each on 4 vCPUs (AMD EPYC).", "r²SCAN+rVV10 relaxation in VASP, 6 runs (100 atoms): 877 to 1,812 s each on 16 vCPUs (AMD EPYC, Intel Xeon).", "r²SCAN response to a field in VASP, 4 runs (100 atoms): 2,093 to 4,800 s each on 16 vCPUs (AMD EPYC).", "r²SCAN+rVV10 force constants in VASP, 3 runs (100 atoms): 549 to 954 s each on 16 vCPUs (AMD EPYC).", "r²SCAN+rVV10 elastic constants in VASP, 6 runs (100 atoms): 673 to 2,321 s each on 16 vCPUs (AMD EPYC, Intel Xeon).", "HSE06 levels in VASP, 4 runs (100 atoms): 160 to 233 s each on 16 vCPUs (AMD EPYC).", "r²SCAN optical spectrum in VASP, 4 runs (100 atoms): 427 to 1,017 s each on 16 vCPUs (AMD EPYC, Intel Xeon)."]}